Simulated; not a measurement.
{"formula": "Cs3K(O2)3", "space_group": "R-3c", "property": "plasma frequency and Fermi velocity", "method": {"name": "r²SCAN", "program": "The DFT code and BoltzTraP2 26.3.1", "known_error": "In our tests on 28 metals, its plasma frequencies missed the measured ones by 13% in the median and were mostly too high, most of all in the magnets Fe and FeSn, at 1.7 and 2.6 times the measured."}, "notes": ["BoltzTraP2 interpolated the bands from 388 irreducible k-points. The sums over the Fermi surface are at 300 K, without spin–orbit coupling. The plasma frequency is Drude's, unscreened. All electrons are taken to have one mean free path λ, which isn't calculated. Correlations that make electrons heavier are left out.", "These are the figures of the magnetic order that is given, and can change much with that order.", "The remaining notes are on the crystal's structure and ground state.", "r²SCAN can give a metal moments that are too large, or that the real one lacks, and can choose the wrong order."], "caution": "The crystal's structure or ground state is in some doubt; see the notes after the results.", "structure": {"cell": {"a": 13.056, "c": 8.87}, "sites": [["Cs", "18e", 0.4465, 0, 0.25], ["K", "6b", 0, 0, 0], ["O", "36f", 0.0292, 0.1872, 0.3181]], "relaxed_in": "r²SCAN", "starting_structure": "a calculated one from the Alexandria database"}, "values": {"plasma_frequency_eV": 0.6, "rms_fermi_velocity_1e5_m_per_s": 0.51, "resistivity_times_mean_free_path_1e-16_ohm_m2": 75.6, "lowest_plasma_frequency_eV": 0.39, "highest_plasma_frequency_eV": 0.88, "resistivity_times_mean_free_path_along_best_axis_1e-16_ohm_m2": 37.9, "resistivity_times_mean_free_path_along_worst_axis_1e-16_ohm_m2": 151, "spin_polarisation_of_current_percent": -100}, "ground_state": {"method": "r²SCAN", "program": "dft", "energy_above_hull_meV_per_atom": 36, "magnetic_order": "ferromagnetic", "kind_of_order_is_decided_in_this_method": false}, "notes_on_the_results": {"notes": ["The plasma frequency is 0.39 eV in the ab plane and 0.88 along c, with a root mean square of 0.60.", "The resistivity times λ is 151 × 10⁻¹⁶ Ω m² in the ab plane and 37.9 along c, with a harmonic mean of 75.6.", "The mean plasma frequency is 0.00 eV for the majority spin and 0.60 eV for the minority spin, which add in squares. In these sums the two spins have 0.00 and 1.17 states per eV and atom. With one relaxation time, the current's spin polarisation is 100%, in favour of the minority spin.", "The remaining notes are on the crystal's structure and ground state.", "The magnetic order is undecided, since the lowest states are too close to rank with confidence.", "The crystal's O₂ or O₃ groups have unpaired electrons, which r²SCAN spreads into a band. The superoxides of K, Rb and Cs are really insulators (Kováčik et al., 2012, arXiv:1206.1423), and this crystal may well be one too."]}, "run_times": {"this_property": ["r²SCAN single point with band energies, 7 runs (20 atoms, 6×6×6 k-mesh, spin-polarised): from 17 s (bands at 32 k-points) to 1.8 min (bands at 320 k-points) on 16 vCPUs, summing to 5.9 min.", "BoltzTraP2, band interpolation and Boltzmann transport, 4 runs (20 atoms, 9 bands): from 3 s (32 irreducible k-points) to 4 s (388 irreducible k-points) on 4 vCPUs, summing to 14 s.", "Together these used 96 vCPU-minutes."]}}